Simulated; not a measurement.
{"fragment": "Zr(N(CH3)2)2Cp", "formula": "ZrC9H17N2", "abbreviations": {"Cp": "cyclopentadienyl, C5H5"}, "face": "ZrSi₂(021)", "about": "Part of a network of reactions for the thermal atomic layer deposition of ZrSi2 on itself. The slab was cut from the crystal at rev-vdW-DF2's lattice (a = 3.698, b = 14.789, c = 3.674 Å), and is 8.9 Å thick, with its lowest 56% of atoms held and Si outermost. In rev-vdW-DF2 it had the lowest surface energy, by only 2.8%, of 36 endings of 9 low-index faces that aren't polar, each in its smallest cell, at chemical potentials midway between those of the film's equilibria with its two neighbouring solids. In rev-vdW-DF2's tests of this slab with Cl, CO and an adatom, a finer k-mesh than the energies' moved an energy of adsorption by up to 0.02 eV (1.3%), a wider cell (where the site was the same) by 0.03 eV (2.3%), and more held layers by 0.10 eV (7.1%), where the percentages are of those energies' mean size. By rev-vdW-DF2's static energies this ending would take up more Si even at the film's Si-poor limit, so a lone fragment here binds to a face that would probably be partly covered.", "method": "Plane-wave PAW DFT. rev-vdW-DF2 made the structures and vibrations, from starts that learned potentials proposed, and r²SCAN+rVV10, optB88-vdW and RPBE are single points on those structures. optB88-vdW is close kin to rev-vdW-DF2, so their agreement shows little, and RPBE has no dispersion, so it binds large fragments too weakly. A star marks what is adsorbed. Each fragment is alone in its cell on a clean face, where a film that grows is crowded and rough. Energies are electronic, with no zero-point energy unless they say so. The slab is Zr30Si60, with its lowest 50 atoms held, in a cell of 1.53 nm² by 27.5 Å, with a dipole correction. Its k-mesh is 2×2 shifted for structures and 2×2 shifted for energies, which are extrapolated from a Gaussian smearing of 0.2 eV. Each energy had a search for lower electronic states. rev-vdW-DF2's also tested for a magnet, and the other methods have spin only where it found one. Free molecules and solids were relaxed in rev-vdW-DF2 too, in cells and meshes of their own, and each method has one cutoff for them and the slab. Atoms count as bonded within 1.22 times the sum of their covalent radii plus 0.1 Å, and hollows of different stacking aren't told apart. Wavenumbers are with the slab held still, so by the reduced mass the stretch of a bond to one of its atoms is too low, by up to about half where that atom is much the lighter.", "search": "The learned potential PET-MAD relaxed 112 starts, which were made by docking it at random sites. It then tried 96 changes to the lowest. Another learned potential relaxed 144 more starts. DFT relaxed 4 of the proposed structures.", "known_errors": ["Against 9 binding energies of H, O and small molecules on Ru, Rh and Ir, derived from measurements, the mean absolute error was 0.33 eV (29% of the mean size) in rev-vdW-DF2, 0.49 (43%) in r²SCAN+rVV10, 0.33 (29%) in optB88-vdW and 0.29 (25%) in RPBE. In rev-vdW-DF2, all of them were too strong. RPBE's error is mostly that of NH₃ and two alkanes, which it binds too weakly or not at all. In rev-vdW-DF2, 7 differences between them of over 0.2 eV (0.61 on average) were 25% off, and 100% had the right sign. So rev-vdW-DF2 missed our pass mark (0.2 eV and 25%, with differences under 50% off and 85% right in sign). Trends between faces are barely tested. No measured case had a halogen, a precursor or a large ligand, or was on Mo or a compound.", "In all 26 whole reactions that were checked against tabulated enthalpies (of metal halides, carbonyls and RuO₄), all four methods put the way from the gaseous precursor to the film too far uphill, by a mean 1.6 to 1.9 eV a molecule (47% to 57% of the mean size). Their spread doesn't show this error, and how it's shared among the steps is unknown.", "A random 75 early fragments were searched again, about three times as hard and from another seed. In rev-vdW-DF2 that found a state over 0.1 eV lower (3% of a mean formation energy) in 6 of them, by at most 0.8 eV. The larger ones among them had had about 50 to 65 starts on PET-MAD, where later ones have 112."], "first_starts_that_became_something_else_on_PET-MAD": {"Zr([CH]1[CH][CH]2[CH][CH]12)(N(CH3)2)2*": 1}, "formation_energy_eV": {"reaction": "Zr(solid) + 9 CH4(g) + 2 NH3(g) → Zr(N(CH3)2)2(Cp)* + 12.5 H2(g)", "rev-vdW-DF2": 5.23, "r²SCAN+rVV10": 6.17, "optB88-vdW": 4.99, "RPBE": 9.22, "range": "4.23 eV, 66% of their mean size (1.18 eV without RPBE)", "signs": "agree"}, "in_rev-vdW-DF2": {"bonded": "Zr to 2 Si and 2 Zr; N to 1 Zr (×2)", "bonds_to_the_slab_Å": {"Zr1–Si(s)": [2.86, 2.86], "Zr1–Zr(s)": [3.39, 3.39], "N6–Zr(s)": [2.44], "N15–Zr(s)": [2.44]}, "own_bonds_Å": {"Zr1–N6": 2.3, "C2–N6": 1.47, "N6–C7": 1.48, "Zr1–N15": 2.3, "C11–N15": 1.48, "N15–C16": 1.47, "Zr1–C20": 2.51, "Zr1–C22": 2.51, "C20–C22": 1.42, "Zr1–C24": 2.54, "C22–C24": 1.42, "Zr1–C26": 2.56, "C24–C26": 1.42, "Zr1–C28": 2.54, "C20–C28": 1.42, "C26–C28": 1.42}, "bader_charge_e": 0.1, "bader_charges_e": {"Zr1": 1.86, "C2": 0.3, "N6": -1.18, "C7": 0.29, "C11": 0.29, "N15": -1.18, "C16": 0.3, "C20": -0.15, "C22": -0.15, "C24": -0.14, "C26": -0.14, "C28": -0.14}, "work_function_eV": {"clean": 4.93, "with_it": 4.03}, "d_band_centre_of_the_bonded_atoms_when_clean_eV": 1.31, "largest_move_of_a_slab_atom_Å": 0.25, "wavenumbers_cm-1": "69 70 84 98 100 124 132 133 147 199 209 226 227 232 251 260 265 280 292 301 307 323 334 407 420 490 503 596 597 790 797 806 829 833 880 881 885 898 994 997 1003 1011 1050 1052 1056 1057 1064 1070 1102 1105 1129 1165 1170 1244 1362 1364 1368 1372 1393 1397 1398 1415 1416 1422 1424 1427 1429 1436 1437 1440 2859 2861 2870 2871 2900 2903 2913 2914 2991 2991 3009 3037 3108 3130 3137 3144 3151", "poses_and_their_eV_above_it_on_the_structures_mesh": [["Zr to 2 Si and 2 Zr; N to 1 Zr (×2)", 0.0], ["Zr to 2 Si and 2 Zr; N to 1 Si; N to 1 Zr", 0.2], ["Zr to 3 Si and 2 Zr; N to 1 Si (×2)", 0.27], ["Zr to 4 Si and 1 Zr; N to 1 Si (×2)", 0.32]], "structure_Å": "Zr1 0.00 0.00 1.46; C2 0.31 3.02 2.51; H3 0.02 4.09 2.47; H4 1.37 2.97 2.26; H5 0.17 2.69 3.56; N6 -0.53 2.24 1.59; C7 -1.91 2.56 1.99; H8 -2.11 3.64 1.85; H9 -2.09 2.33 3.06; H10 -2.66 2.01 1.40; C11 2.77 -1.58 2.01; H12 3.87 -1.64 1.88; H13 2.56 -1.78 3.08; H14 2.33 -2.39 1.41; N15 2.28 -0.25 1.59; C16 2.96 0.68 2.51; H17 4.06 0.55 2.46; H18 2.66 0.50 3.57; H19 2.76 1.73 2.26; C20 -0.95 0.02 3.78; H21 -0.99 0.97 4.32; C22 0.12 -0.90 3.80; H23 1.05 -0.79 4.36; C24 -0.24 -2.01 2.99; H25 0.36 -2.89 2.79; C26 -1.54 -1.77 2.48; H27 -2.10 -2.44 1.83; C28 -1.98 -0.51 2.96; H29 -2.94 -0.05 2.73; Zr(s) -0.25 2.50 -0.82; Zr(s) 2.51 0.04 -0.82; Si(s) 0.59 -2.00 -0.50; Si(s) -2.06 0.35 -0.50"}, "run_times": ["a search for a fragment's poses with the learned potential PET-MAD (119 atoms): 1,415 s on 16 vCPUs (Intel Xeon).", "relaxations with a learned potential, and not DFT (119 atoms): 37 s on one shared H100.", "rev-vdW-DF2 relaxation of a slab, 5 runs (90 to 119 atoms): 52 to 372 s each on 16 vCPUs (AMD EPYC, Intel Xeon).", "rev-vdW-DF2 single point on a slab, with a search for lower electronic states, 3 runs (90 to 119 atoms): 38 to 778 s each on 16 vCPUs (AMD EPYC, Intel Xeon).", "r²SCAN+rVV10 single point on a slab, with a search for lower electronic states, 2 runs (90 to 119 atoms): 129 to 172 s each on 16 vCPUs (AMD EPYC).", "optB88-vdW single point on a slab, with a search for lower electronic states, 2 runs (90 to 119 atoms): 42 to 177 s each on 16 vCPUs (Intel Xeon).", "RPBE single point on a slab, with a search for lower electronic states, 2 runs (90 to 119 atoms): 39 to 63 s each on 16 vCPUs (AMD EPYC, Intel Xeon).", "rev-vdW-DF2 force constants of an adsorbate by finite differences in the DFT code, 5 runs (119 atoms): 487 to 1,677 s each on 16 vCPUs (AMD EPYC, Intel Xeon)."]}